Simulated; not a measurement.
{"formula": "NaY3SiS7", "space_group": "P6_3", "property": "effective masses", "method": {"name": "r²SCAN without spin–orbit coupling or phonons, as the bare bands' conductivity masses, averaged over each edge's carriers at 300 K", "program": "The DFT code and BoltzTraP2 26.3.1", "known_error": "In our tests against HSE06 with spin–orbit coupling, r²SCAN's mean masses were 8% off for the electrons of 12 semiconductors and 13% off for the holes of nine, which were mostly too light."}, "notes": ["A carrier's mass is the harmonic mean over directions.", "The distance to the next band is the least at one k-point, among the states within 0.1 eV of the edge.", "Coordinates of k are in the reciprocal axes of the conventional cell.", "The remaining notes are on the crystal's structure and ground state.", "The gap in r²SCAN is typically 20 to 30% too narrow, by our tests."], "values": {"electron_mass_mₑ": 1.0, "electron_masses_by_direction_mₑ": {"in the ab plane": 1.3, "along c": 0.7}, "electron_density_of_states_mass_mₑ": 1.5, "effective_density_of_conduction_states_at_300_K_per_cm3": 4.8e+19, "conduction_bottom_at": "K", "distance_to_the_next_conduction_band_eV": 0.35, "hole_mass_mₑ": 2.1, "hole_masses_by_direction_mₑ": {"in the ab plane": 1.9, "along c": 2.9}, "hole_density_of_states_mass_mₑ": 2.6, "effective_density_of_valence_states_at_300_K_per_cm3": 1e+20, "valence_top_at": "near k = (0, 0, 0.05)", "distance_to_the_next_valence_band_eV": 0.0}, "structure": {"cell": {"a": 9.945, "c": 5.742}, "sites": [["Na", "2a", 0, 0, 0], ["Y", "6c", 0.1315, 0.3623, 0.2849], ["Si", "2b", "1/3", "2/3", 0.8727], ["S", "2b", "1/3", "2/3", 0.5055], ["S", "6c", 0.0971, 0.2612, 0.7472], ["S", "6c", 0.1087, 0.5853, 0.0223]], "relaxed_in": "r²SCAN", "starting_structure": "a measured one from the Crystallography Open Database"}, "ground_state": {"method": "r²SCAN", "program": "dft", "energy_above_hull_meV_per_atom": 60, "magnetic_order": "none"}, "run_times": {"this_property": ["r²SCAN single point with band energies, 6 runs (24 atoms, 36 k-points): from 14 s (bands at 20 k-points) to 71 s (bands at 320 k-points) on 16 vCPUs (AMD EPYC), summing to 4.4 min.", "r²SCAN single point with band energies (24 atoms, 36 k-points, bands at 1 k-point): 21 s on 4 vCPUs (AMD EPYC).", "BoltzTraP2, band interpolation and Boltzmann transport (24 atoms, 7 bands, 349 irreducible k-points): 12 s on 4 vCPUs (AMD EPYC).", "Together these used 72 vCPU-minutes."]}}